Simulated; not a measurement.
{"property": "adsorption energy", "adsorbate": "SiH2(NHtBu)2", "adsorbate_name": "bis(tert-butylamino)silane", "adsorbate_formula": "C8H22N2Si", "surface": "bare rutile TiO₂(110)", "series": ["Adsorption of the disubstituted silanes, SiH2X2, on bare rutile TiO₂(110), changing the group X", "Adsorption of SiH2(NHtBu)2 on rutile TiO₂(110), changing how the surface is ended"], "definition": "The energy of the slab with one adsorbate, less those of the relaxed clean slab and the free adsorbate, so that a negative one means binding. It has no zero-point, thermal or spin–orbit term.", "method": "Plane-wave PAW DFT, with a dipole correction and Gaussian smearing of 0.01 eV, extrapolated to none. r²SCAN+rVV10 relaxed the slabs at a cutoff of 570 eV with a shifted 2×2 mesh. rev-vdW-DF2, RPBE-D3, HSE06-D3 and ωB97M-V are self-consistent single points on those structures, at 510 eV (570 for ωB97M-V). D3 is the dftd3 library's, with zero damping for RPBE and Becke–Johnson damping for HSE06. The free adsorbate is in a box, at Γ, relaxed from a conformer that the learned potential OrbMol chose. The DFT code's cutoffs are the middle of a smooth edge, and its single points have its search for lower electronic states. The slab's runs have no spin, and that with the adsorbate was tested for a magnetic state.", "slab": "The slab was cut from the bulk crystal, with 3 trilayers, of which the lowest is held. Its back has split water, which stands in for the crystal below. Its pattern was then repeated in a wider cell. Its cell has 104 O, 16 H and 48 Ti, and one adsorbate on one side, which is 0.65 per nm².", "search": "The learned potential PET-MAD with D3 and another learned potential proposed poses from 240 starts and 48 further moves. DFT took a few steps in 11 trials, and went on to relax 3. The search was for the whole molecule, and didn't look for its reactions, whose products may lie much lower. Starts were put in contact, so a barrier may lie between the gas and a structure here.", "known_errors": "Against 25 measured energies of small molecules on bare MgO, TiO₂ and ZnO, r²SCAN+rVV10 passed our check. It missed them by 0.12 eV on average (20% of their mean), always binding too strongly, and changes between like cases by 0.08 eV (23%). The other methods' errors in the energies were 9% in rev-vdW-DF2, 17% in RPBE-D3, 24% in HSE06-D3 and 19% in ωB97M-V. None of those adsorbates had Si, so this case counts as unchecked. In 76 adsorptions of molecules on silicon and, less often, its oxide and nitride, mostly weak ones, the mean differences from our values corrected to CCSD(T) were 8% (0.05 eV) for r²SCAN+rVV10, 10% for rev-vdW-DF2, 12% for ωB97M-V, 15% for RPBE-D3 and 17% for HSE06-D3. In 70 random cases, two searches that were at least as thorough as this one differed by over 0.05 eV in five (by up to 1.2 eV, or about 50%), and in a sixth only one of them found a minimum with the molecule whole. So a lower structure is missed in a few per cent or more. In 25 cases, 1.3 to 2 times the area moved the energy by 0.02 eV on average (1%), and 0.19 at most. In 27 cases on nine crystalline faces, a slab half as thick again moved it by 0.01 eV on average (1%) and 0.08 at most, but on rutile TiO₂(110) the thickness moved it by up to 0.3 eV (12%).", "notes": ["Binding on this face swings with the number of layers. On the bare slab, split water is bound about 0.1 eV (8%) more strongly than the mean for six and seven layers, and NH₃ within 2% of it. The slab's highest filled level lies in its lower half, about 0.3 eV inside the upper half's gap."], "doubts": ["Some of these results are doubtful; see the notes after them."], "adsorption_energy_eV": {"r²SCAN+rVV10": -2.03, "rev-vdW-DF2": -1.64, "RPBE-D3": -1.83, "HSE06-D3": -2.31, "ωB97M-V": -2.19}, "agreement": "The 5 functionals agree on the sign. They span 0.67 eV, or 33% of r²SCAN+rVV10's value.", "lower_product_from_another_start": {"about": "So in r²SCAN+rVV10 the whole adsorbate is at best metastable. The barrier to this wasn't calculated and may be high, and other products may lie lower.", "mesh": "This state may have a partly filled band, so it and the clean slab also had single points with a shifted 4×4 mesh. Those move its energy in r²SCAN+rVV10 only by 0.01 eV (0% of the first value), and the first mesh's values are kept.", "binding": "Its Si is bonded to 1 O of the surface. It has rearranged. Within the adsorbate 1 Si–H bond opened and 1 N–H bond formed.", "energy_from_the_same_zero_eV": {"r²SCAN+rVV10": -2.64, "rev-vdW-DF2": -2.47, "RPBE-D3": -2.49, "HSE06-D3": -2.46, "ωB97M-V": null}, "why_null": {"ωB97M-V": "This state may have a partly filled band, which a hybrid with full exchange at long range doesn't suit."}}, "log10_of_the_desorption_rate_per_s": {"about": "Only an estimate, which takes the binding energy for the barrier. Its prefactor of 1e16 per second is assumed, and could be off by two or three powers of ten. Each 0.1 eV of error in the energy is about another, and r²SCAN+rVV10 mostly binds too strongly, so the true rate is probably higher, and may lie outside the range. A reaction may come first.", "150 °C": {"r²SCAN+rVV10": -8, "range_over_the_functionals": [-12, -4]}, "300 °C": {"r²SCAN+rVV10": -2, "range_over_the_functionals": [-4, 2]}}, "in_r²SCAN+rVV10": {"geometry": {"about": "A bond here is a distance within 0.4 Å of the sum of two covalent radii, or 0.3 Å with H.", "binding": "2 of its N are each bonded to 1 Ti of the surface. It donates 2 hydrogen bonds.", "bonds_to_the_surface": {"adsorbate N (which had bonds to 1 C, 1 H and 1 Si) to surface Ti (which had bonds to 5 O)": {"ang": [2.37, 2.37], "bond_index_ICOBI": [0.32, 0.32]}}, "hydrogen_bonds_ang": [{"adsorbate N–H···O": 1.98}, {"adsorbate N–H···O": 1.99}], "height_of_its_lowest_N_over_the_outermost_O_ang": 1.07, "its_most_changed_bonds_free_and_adsorbed_ang": {"Si–N": [[1.712, 1.79], [1.72, 1.79]], "C–N": [[1.468, 1.543], [1.469, 1.542]], "N–H": [[1.01, 1.031], [1.011, 1.03]]}, "largest_move_in_the_slab_but_for_H_ang": {"Ti": 0.17}, "shortest_distance_to_its_periodic_images_ang": 5.76}, "parts_of_the_energy_eV": {"straining_the_slab": 0.75, "straining_the_adsorbate": 1.21, "between_its_periodic_images_without_the_slab": -0.01, "joining_the_two_in_those_shapes": -3.98}, "rVV10's_term_within_the_whole_eV": -0.99, "bader_charges_e": {"net_on_the_adsorbate's_atoms": 0.22, "at_its_closest_bonds_before_and_after": {"adsorbate N (which had bonds to 1 C, 1 H and 1 Si)": [-1.55, -1.52], "surface Ti (which had bonds to 5 O)": [2.33, 2.35]}}, "dipole_of_the_free_adsorbate_debye": 1.26, "shift_of_the_vacuum_level_on_adsorption_eV": -1.19, "other_relaxed_structures": [{"binding": "1 of its N is bonded to 1 Ti of the surface; 1 of its H is bonded to 1 Ti of the surface. It donates 2 hydrogen bonds.", "closest_bonds": ["adsorbate N (which had bonds to 1 C, 1 H and 1 Si) to surface Ti (which had bonds to 5 O), 2.38 Å", "adsorbate H (which had bonds to 1 Si) to surface Ti (which had bonds to 5 O), 2.02 Å"], "energy_from_the_same_zero_eV": -1.81}], "structure": {"about": "In Å, from the slab's nearest atom, with z along the outward normal.", "cell_ang": [[13.466, 0.0, 0.0], [-6.241, 11.364, 0.0], [0.0, 0.0, 34.0]], "adsorbate": ["Si 0.11 2.88 1.91", "H -0.31 3.65 3.08", "H 0.79 1.64 2.31", "C -3.74 1.49 1.41", "C -2.56 2.21 2.07", "C -2.10 1.32 3.23", "C -3.03 3.57 2.56", "N -1.39 2.37 1.07", "H -4.46 1.22 2.18", "H -4.28 2.18 0.75", "H -3.43 0.56 0.93", "H -1.30 1.76 3.82", "H -2.94 1.16 3.91", "H -1.77 0.34 2.86", "H -3.95 3.43 3.14", "H -3.25 4.23 1.72", "H -2.31 4.06 3.21", "H -1.14 1.41 0.81", "C 1.21 5.91 2.55", "C 2.10 4.77 2.07", "C 2.60 3.92 3.25", "C 3.35 5.38 1.42", "N 1.35 3.87 1.08", "H 0.79 6.46 1.71", "H 0.39 5.56 3.18", "H 1.81 6.60 3.14", "H 1.79 3.49 3.83", "H 3.25 3.11 2.89", "H 3.19 4.54 3.92", "H 3.06 6.21 0.76", "H 3.97 4.62 0.94", "H 3.96 5.85 2.20", "H 2.03 3.15 0.81"], "nearest_atoms_of_the_slab": ["O 0.00 0.00 0.00", "O 2.61 1.43 0.00", "O -0.50 7.07 0.00", "O -3.09 5.65 0.00", "O -3.42 3.17 -1.15", "O 1.77 6.02 -1.15", "Ti -4.10 1.36 -1.43", "Ti 3.65 5.62 -1.43", "O -2.24 0.98 -1.22", "O 2.98 3.85 -1.22", "Ti -1.54 2.82 -1.24", "Ti 1.06 4.25 -1.24", "O -2.56 -1.43 0.01", "O 5.19 2.82 0.01", "O -5.66 4.21 0.01", "O 2.09 8.46 0.01", "O -6.01 1.73 -1.10", "O 4.37 7.43 -1.10", "O 0.37 2.42 -1.14", "O -4.83 -0.41 -1.12", "O 5.54 5.28 -1.12", "Ti -1.26 -0.78 -1.10", "Ti 3.94 2.08 -1.10", "Ti 0.78 7.79 -1.08", "Ti -4.39 4.95 -1.08", "O -0.83 4.59 -1.08", "Ti 1.33 0.67 -1.09", "Ti -3.84 -2.19 -1.06"]}}, "orbital_levels_from_the_vacuum_eV": {"about": "A thin slab's edges differ from a thick crystal's, and may be those of either face. An empty level within 1.2 eV of the vacuum is left out.", "r²SCAN+rVV10": {"clean_slab_over_the_whole_zone": {"highest_filled": -7.53, "lowest_empty": -5.3}, "free_adsorbate": {"highest_filled": -5.37}, "clean_slab_on_the_mesh": {"highest_filled": -7.58, "lowest_empty": -5.2}, "with_the_adsorbate_on_the_mesh": {"highest_filled": -6.39, "lowest_empty": -4.0, "shares_of_those_on_the_adsorbate": [0.0, 0.0]}}, "HSE06": {"clean_slab_over_the_whole_zone": {"highest_filled": -8.26, "lowest_empty": -4.88}, "free_adsorbate": {"highest_filled": -6.06}, "clean_slab_on_the_mesh": {"highest_filled": -8.32, "lowest_empty": -4.79}, "with_the_adsorbate_on_the_mesh": {"highest_filled": -7.13, "lowest_empty": -3.58, "shares_of_those_on_the_adsorbate": [0.0, 0.0]}}}, "notes_on_the_results": {"doubts": ["In the product from another start the highest filled level lies on the slab, and in HSE06 is 3.5 eV above that of the clean one, when both are counted from the vacuum on the slab's far side. That is close to the clean one's gap on the relaxations' mesh (3.5 eV), given that a transfer of charge also shifts the bands. So electrons have probably gone into the slab's conduction band. That energy may then depend more than usual on the coverage and the functional, and a self-trapped state, which could be lower, wasn't searched for."]}, "runs_below": "They are those on the slab with its adsorbate, and any that ran out of memory. The references' had like inputs, and are left out with their warnings. The first steps were stopped after six on purpose, which the DFT code can call a failure.", "run_times": ["relaxations with a learned potential, and not DFT (201 atoms): 71 s on one shared H100.", "search for poses with the learned potential PET-MAD-S 1.6.0 and D3 (201 atoms): 2,662 s on 16 vCPUs (AMD EPYC).", "run in the DFT code that needed more memory, 7 runs: 140 to 444 s each on 8 vCPUs (AMD EPYC, Intel Xeon).", "r²SCAN+rVV10 first steps from several poses in the DFT code, 4 runs (201 atoms): 698 to 2,084 s each on 16 vCPUs (AMD EPYC, Intel Xeon).", "r²SCAN+rVV10 relaxation, 4 runs (201 atoms): 715 to 2,289 s each on 16 vCPUs (AMD EPYC, Intel Xeon).", "r²SCAN+rVV10 single point, 4 runs (201 atoms): 440 to 2,687 s each on 32 vCPUs (AMD EPYC).", "rev-vdW-DF2 and RPBE single points (201 atoms): 143 s on 16 vCPUs (Intel Xeon).", "run in the DFT code that needed more memory, 5 runs: 713 to 3,854 s each on 16 vCPUs (AMD EPYC, Intel Xeon).", "HSE06 single point, 2 runs (201 atoms): 2,721 to 9,830 s each on 32 vCPUs (AMD EPYC, Intel Xeon).", "ωB97M-V single point (201 atoms): 6,658 s on 32 vCPUs (AMD EPYC).", "rev-vdW-DF2 and RPBE single points (201 atoms): 458 s on 32 vCPUs (AMD EPYC).", "run in the DFT code that needed more memory, 2 runs: 3,559 to 16,639 s each on 32 vCPUs (AMD EPYC, Intel Xeon).", "run in the DFT code that needed more memory, 2 runs: 10,538 to 14,075 s each on 60 vCPUs (AMD EPYC).", "r²SCAN+rVV10 single point (201 atoms): 1,286 s on 60 vCPUs (AMD EPYC)."]}